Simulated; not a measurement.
{"formula": "Ba2Be2UO6", "space_group": "R-3m", "property": "electric field gradients and quadrupole couplings", "method": {"name": "r²SCAN+U (U = 1 eV on uranium)", "program": "dft", "known_error": "In our tests on 74 crystals, none a known magnet or with a U, 83 quadrupole couplings lay typically 10% from the measured ones, but small ones can be far off, and in four salts with nearly degenerate d orbitals Fe's Mössbauer splittings were mostly 1.6 to 3 times too large."}, "notes": ["The gradients are for atoms at rest. Vzz is the tensor's principal value of largest size. A coupling is the size of eQVzz/h, for the isotope's tabulated quadrupole moment Q (Stone, IAEA, INDC(NDS)-0833, 2021).", "Spin–orbit coupling is left out, which can move the gradients at and beside U. In our tests it moved some heavy elements' by next to nothing, and Bi's in Bi₂Se₃ by over half.", "The gradients are those of the magnetic state, whose order, uneven filling of the orbitals or slight distortion can give a site a gradient or an asymmetry that the structure's symmetry forbids. Where it makes a site's atoms differ, the largest is given. An NQR line leaves out the hyperfine field of that order, which would split it.", "The remaining notes are on the crystal's structure and ground state.", "The ground state's moments on uranium are the spins alone, without the orbital moments that spin–orbit coupling brings. The real moments on uranium, and their order, may be quite different, or they may vanish.", "In our tests on UO₂, CeO₂ and CeF₃, the gap in r²SCAN+U was about 1 to 3 eV too narrow (against the measured gaps in Chen and Kaltsoyannis, J. Phys. Chem. C 126, 11426, 2022; Lukens et al., Chemical Science, 2023; and Itoh et al., Journal of Luminescence, 2009).", "With spin–orbit coupling a gap in r²SCAN+U is usually too narrow, so it needn't be nearer the real one than the gap without.", "r²SCAN+U can choose the wrong magnetic order, or give one to a crystal that really has none."], "caution": "The crystal's structure or ground state is in some doubt; see the notes after the results.", "values": {"sites": {"Ba": {"Vzz_1e21_V_per_m2": 12.0, "asymmetry": 0.0, "isotope": "137Ba", "quadrupole_coupling_size_MHz": 68.3, "highest_NQR_line_MHz": 34.1}, "Be": {"Vzz_1e21_V_per_m2": 1.22, "asymmetry": 0.0, "isotope": "9Be", "quadrupole_coupling_size_MHz": 1.56, "highest_NQR_line_MHz": 0.78}, "U": {"Vzz_1e21_V_per_m2": null}, "O": {"Vzz_1e21_V_per_m2": 1.37, "asymmetry": 0.74, "Vzz_axis": "at 58° to its shortest bond (to Be)", "isotope": "17O", "quadrupole_coupling_size_MHz": 0.846, "highest_NQR_line_MHz": 0.234}}}, "structure": {"cell": {"a": 5.652, "c": 17.553}, "sites": [["Ba", "6c", 0, 0, 0.2151], ["Be", "6c", 0, 0, 0.4181], ["U", "3a", 0, 0, 0], ["O", "18h", 0.1577, 0.8423, 0.5836]], "relaxed_in": "r²SCAN+U (U = 1 eV on uranium)", "starting_structure": "a calculated one from the Alexandria database"}, "ground_state": {"method": "r²SCAN+U", "program": "dft", "energy_above_hull_meV_per_atom": 37, "magnetic_order": "ferromagnetic", "kind_of_order_is_decided_in_this_method": false}, "notes_on_the_results": {"notes": ["In 10²¹ V/m², Vzz comes out as −36.4 (asymmetry 0.00) at U. That isn't given as a value, since the f shell may be partly filled, and this calculation can't be relied on for which of its orbitals are filled.", "By Löwdin's projections, O's p orbital along the axis of Vzz holds 1.65 electrons, and the two across it 1.66 each on average. These counts move charge from anions to cations, so they compare only between sites with like neighbours, and to about 0.03 electron. In our tests an imbalance of under 0.2 electron followed the gradient poorly.", "The remaining notes are on the crystal's structure and ground state.", "The magnetic order is undecided, since the lowest states are too close to rank with confidence.", "The gap depends on the order: in r²SCAN+U and on the same k-points, another state, with opposed spins and no net moment, has a gap that is 0.19 eV wider.", "The electrons with a U may settle in several states, and this is the lowest that a search found in this cell."]}, "run_times": {"this_property": ["r²SCAN+U single point with electric field gradients (11 atoms, 400 k-points, spin-polarised): 13 s on 16 vCPUs (Intel Xeon).", "r²SCAN+U single point (11 atoms, 400 k-points, spin-polarised): 20 s on 16 vCPUs (Intel Xeon).", "Together these used 8.8 vCPU-minutes."]}}